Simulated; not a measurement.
{"formula": "Ag3OsBr6Cl2", "space_group": "C2/m", "property": "magnetic ground state among collinear orders", "method": {"name": "r²SCAN+rVV10", "program": "dft", "known_error": "On oxides and halides that come out as metals without a U in our tests, it told rightly whether a magnet has a net moment or is an antiferromagnet in 25 of 44, and gave moments to 32 of 38 that have no magnetic order. Its competing phases and elements may have used any of our builds. Put on one zero, their energies agreed within 0.13 meV per atom in nine of ten, but about one magnetic run in fifty ended in another state."}, "notes": ["The moments are spins alone, and a site's is that within a sphere whose radius is about 0.4 of its atom's shortest bond. That holds only a third to three quarters of a 4d or 5d ion's spin.", "A label such as Ag2 counts that element's sites, in the structure's order.", "The values with spin–orbit coupling rest on a further run, with no atom moved and the spins started along c. All the others leave it out.", "Without a U, r²SCAN+rVV10 can turn an insulating oxide or halide with moments into a metal.", "The magnetic orders were compared without spin–orbit coupling, which is strong on Os, and can change which is lowest.", "r²SCAN+rVV10 can give a metal moments that are too large, or that the real one lacks, and can choose the wrong order."], "caution": "Some of these results are doubtful; see the notes after them.", "structure": {"cell": {"a": 14.309, "b": 7.347, "c": 6.186, "beta": 103.92}, "sites": [["Ag", "2a", 0, 0, 0], ["Ag", "4f", 0.25, 0.25, 0.5], ["Os", "2d", 0, 0.5, 0.5], ["Br", "4i", 0.3879, 0, 0.7482], ["Br", "8j", 0.0958, 0.2599, 0.734], ["Cl", "4i", 0.1662, 0, 0.2444]], "relaxed_in": "r²SCAN+rVV10", "starting_structure": "a calculated one from the Alexandria database"}, "values": {"magnetic_order": "antiferromagnetic", "kind_of_order_is_decided_in_this_method": true, "net_moment_μB_per_formula_unit": 0.0, "site_moments_μB": {"Ag2": [0.09, -0.09, 0.0], "Os": [1.36, -1.36], "Br1": [0.05, -0.05], "Br2": [0.07, -0.07], "Cl": [0.04, -0.04]}, "with_spin_orbit": {"sizes_of_spin_moments_μB": {"Os": 1.24}}, "without_it_on_the_same_k_points": {"sizes_of_spin_moments_μB": {"Os": 1.36}}, "list_of_orders": [{"order": "the ground state's order (spins opposed in all of the Os–Os pairs at 6.19 Å, all at 7.35 Å and half at 8.04 Å)", "energy_meV_per_magnetic_atom": -29}, {"order": "spins opposed in all of the Os–Os pairs at 6.19 Å, none at 7.35 Å and all at 8.04 Å", "energy_meV_per_magnetic_atom": -24}, {"order": "spins opposed in all of the Os–Os pairs at 6.19 Å, none at 7.35 Å and none at 8.04 Å", "energy_meV_per_magnetic_atom": -16.4}, {"order": "spins opposed in none of the Os–Os pairs at 6.19 Å, none at 7.35 Å and all at 8.04 Å", "energy_meV_per_magnetic_atom": -12.5}, {"order": "parallel spins", "energy_meV_per_magnetic_atom": 0}]}, "ground_state": {"method": "r²SCAN+rVV10", "program": "dft", "energy_above_hull_meV_per_atom": 32}, "notes_on_the_results": {"notes": ["By their coarse meshes of k-points, the list's energies can be several meV off.", "Spins are opposed in all of the Os–Os pairs at 6.19 Å and in all at 7.35 Å. The spins form alternating (1 1 −1) layers, 4.7 Å apart. With its spins parallel, the net moment is 2.83 μB per formula unit, which counts the spin outside the spheres too.", "This is the lowest state found from 13 collinear starts. The list's distances and energies, per Os, are from rougher runs with fewer k-points, on the structure relaxed from parallel spins. With the full k-points, and relaxed only where that promised a gain, this state lies 29 meV per Os below parallel spins. Relaxing this order promised next to no gain, so its structure is the one to which the parallel start relaxed. The list leaves out the state without moments, which lies at +373.", "Spin–orbit coupling takes the ground state's density of states at the Fermi level from 0.13 to 0.29 per eV per atom."]}}